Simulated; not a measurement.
{"formula": "Mn4SnO8", "space_group": "C2/m", "property": "refractive index and optical absorption", "method": {"name": "r²SCAN+U by independent particles, moved to HSE06's gap, without excitons, local fields, phonons or spin–orbit coupling", "program": "dft", "known_error": "We have no test on magnets, and in our tests on 54 other crystals with direct gaps over 1.2 eV, it missed the refractive index measured below the gap by 3% on average."}, "notes": ["In a magnet one shift for all transitions is crude, and those within an ion's own shell, which colour many such crystals, are missing. Its magnetic order, with its orbitals, has less symmetry than the given structure, and so adds to any difference between polarisations. Domains, or warmth, would average that part out.", "The onsets share the error of HSE06's gap. In our tests on 44 magnetic insulators of 3d metals, HSE06 missed the measured gap, mostly an edge of absorption, by 0.7 eV on average, and was usually too wide.", "Coordinates of k are in the reciprocal axes of the conventional cell.", "The remaining notes are on the crystal's structure and ground state.", "In our tests on oxides, the gap in r²SCAN with a U missed measured ones by 0.5 eV on average, and was about as often too wide as too narrow.", "r²SCAN+U can choose the wrong magnetic order, or give one to a crystal that really has none."], "caution": "The crystal's structure or ground state is in some doubt; see the notes after the results.", "structure": {"cell": {"a": 10.165, "b": 5.627, "c": 5.558, "beta": 91.45}, "sites": [["Mn", "4g", 0, 0.2591, 0], ["Mn", "4i", 0.283, 0, 0.443], ["Sn", "2c", 0, 0, 0.5], ["O", "4i", -0.0836, 0, 0.1664], ["O", "4i", 0.5901, 0, 0.84], ["O", "8j", 0.1425, 0.233, 0.3773]], "relaxed_in": "r²SCAN+U (U = 1.7 eV on Mn)", "starting_structure": "a calculated one from the Alexandria database"}, "values": {"refractive_index_at_long_wavelengths": 2.08, "electronic_permittivity": 4.32, "refractive_index_at_589_nm": 2.17, "refractive_index_at_589_nm_by_polarisation": {"nearly perpendicular to the ab plane": 2.02, "at 8° from a": 2.11, "at 4° from b": 2.35}, "birefringence_at_long_wavelengths": 0.278, "birefringence_at_589_nm": 0.333, "abbe_number": 14, "onset_of_direct_absorption_at_1_per_μm_eV": 3.05, "onset_above_band_gap_eV": 0.01, "onset_of_direct_absorption_at_10_per_μm_eV": 3.51, "direct_absorption_at_589_nm_per_μm": 0, "efficiency_of_an_ideal_solar_cell_0.5_μm_thick_by_direct_absorption_percent": 3.9}, "ground_state": {"method": "r²SCAN+U", "program": "dft", "energy_above_hull_meV_per_atom": 92, "magnetic_order": "antiferromagnetic"}, "notes_on_the_results": {"notes": ["Every transition is moved up by 1.41 eV, which makes the least direct gap 3.04 eV, as in HSE06. That is also its band gap.", "The transition across r²SCAN+U's least direct gap, at the zone-boundary point k = (0.5, 0.5, 0), is weak: its Kane energy 2|p|²/m is 0.20 eV, as a mean over polarisations. The first transition at that point whose mean Kane energy is 1 eV or more lies 2.93 eV higher.", "Some polarisation reaches 1 per μm at 3.04 eV, and at 3.52 eV all of them do, a spread of 0.47 eV. The first polarisation lies at 5° from b and the last at 28° from c, 87° apart.", "Up to 10 eV, the mean ε₂, smoothed by 0.1 eV, has peaks of 1.8 at 4.6 eV and 5.4 at 6.5 eV.", "Sunlight (AM1.5G) offers 1.6 mA/cm² above the band gap of 3.04 eV, of which a film 500 nm thick on a mirror, with no reflection at its front, absorbs 1.6. With only the radiative loss of a perfect absorber with that gap, a film's efficiency would be 3.9%.", "The remaining notes are on the crystal's structure and ground state.", "The crystal's relaxation moved far from the starting structure.", "In its magnetic order, a distortion strains the crystal by up to 0.2%, which is averaged out in the structure that is given."]}, "run_times": {"this_property": ["HSE06 single point with band energies (13 atoms, 48 k-points, bands at 7 k-points, spin-polarised): 38 s on 16 vCPUs (AMD EPYC).", "r²SCAN+U single point with independent-particle optics (13 atoms, 288 k-points, 144-point k-mesh for the optics, 118 bands, k·p interpolation between the k-points, spin-polarised): 1.8 min on 16 vCPUs (AMD EPYC).", "r²SCAN+U single point with independent-particle optics (13 atoms, 288 k-points, 1 k-point for the optics, 39 empty bands, spin-polarised): 87 s on 16 vCPUs (AMD EPYC).", "Together these used 62 vCPU-minutes."]}}